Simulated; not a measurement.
{"step": "CNH2* → NH2* + C*", "face": "C49-TiSi₂(021)", "about": "Part of a network of reactions for the thermal atomic layer deposition of TiSi2 on itself. The slab was cut from the crystal at rev-vdW-DF2's lattice (a = 3.537, b = 13.585, c = 3.572 Å), and is 8.6 Å thick, with its lowest 56% of atoms held and Si outermost. In rev-vdW-DF2 it had the lowest surface energy, by only 0.1%, of 34 endings of 9 low-index faces that aren't polar, each in its smallest cell, at chemical potentials midway between those of the film's equilibria with its two neighbouring solids. In rev-vdW-DF2's tests of this slab with Cl, CO and an adatom, a finer k-mesh than the energies' moved an energy of adsorption by up to 0.010 eV (0.7%), a wider cell (where the site was the same) by 0.01 eV (0.8%), and more held layers by 0.04 eV (3.3%), where the percentages are of those energies' mean size. By rev-vdW-DF2's static energies this ending would take up more Si even at the film's Si-poor limit, so a lone fragment here binds to a face that would probably be partly covered. The solid TiSi2 of a cycle's reactions is the usual form, against which this one's static energy is -0.015 eV an atom in rev-vdW-DF2. The film is taken to be this form of the crystal, though it may grow in another, or be amorphous.", "method": "Plane-wave PAW DFT in our DFT code. rev-vdW-DF2 made the structures and vibrations, from starts that learned potentials proposed, and r²SCAN+rVV10, optB88-vdW and RPBE are single points on those structures. optB88-vdW is close kin to rev-vdW-DF2, so their agreement shows little, and RPBE has no dispersion, so it binds large fragments too weakly. A star marks what is adsorbed. Each fragment is alone in its cell on a clean face, where a film that grows is crowded and rough. Energies are electronic, with no zero-point energy unless they say so. The slab is Ti30Si60, with its lowest 50 atoms held, in a cell of 1.36 nm² by 25 Å, with a dipole correction. Its k-mesh is 2×2 shifted for structures and 3×3 for energies, which are extrapolated from a Gaussian smearing of 0.2 eV. Each energy had a search for lower electronic states. rev-vdW-DF2's also tested for a magnet, and the other methods have spin only where it found one. Wavenumbers are with the slab held still, so by the reduced mass the stretch of a bond to one of its atoms is too low, by up to about half where that atom is much the lighter. Reactants and products are each at their lowest found, and apart, from runs that aren't among those timed here. Atoms count as bonded within 1.22 times the sum of their covalent radii plus 0.1 Å, and hollows of different stacking aren't told apart.", "search": "The learned potential PET-MAD began 18 scans and 40 guesses with the bonds half made, and refined the lowest, which it also tried at 24 other places. Another learned potential climbed from 32 copies of the lowest tops. DFT tried 3 of the lowest paths, and a lower one may exist. Moves between sites and conformers are taken to be faster than the step. One calculator jumped between all these structures, which is the likely cause of any warning on its trajectory's energy.", "known_errors": ["Against 15 barriers of small molecules on Ru, Rh, Ir and NiAl, derived from measurements (three are those of functionals that match molecular beams, one of them RPBE), the mean absolute error was 0.41 eV (46% of the mean size) in rev-vdW-DF2, 0.50 (55%) in r²SCAN+rVV10, 0.35 (39%) in optB88-vdW and 0.16 (18%) in RPBE. On average rev-vdW-DF2 put the 7 from the gas 0.56 eV (77%) too low, the 5 splittings on the surface 0.29 eV (31%) too low and the 3 recombinations 0.28 eV (22%) too high. In rev-vdW-DF2, 29 differences between them of over 0.2 eV (0.87 on average) were 58% off, and 86% had the right sign. So rev-vdW-DF2 missed our pass mark (0.2 eV and 25%, with differences under 50% off and 85% right in sign). RPBE met it. Trends between faces are barely tested. No measured case had a halogen, a precursor or a large ligand, or was on Mo or a silicide.", "A random 162 steps were searched again on PET-MAD alone, about three times as hard and from another seed. In rev-vdW-DF2 its top was over 0.1 eV lower (about 14% of a typical barrier) in 24, and that much higher in 11. Only 10 of the lower ones were converged saddles that lead to the products, and those were at most 0.5 eV lower.", "As a test of the program alone, VASP made r²SCAN+rVV10 single points on the same structures for 1099 steps of smaller fragments without spin. Its barriers differed from our DFT code's by a mean 0.004 eV (0.6% of their mean size), and by at most 0.03."], "outcome": "The top is a saddle that was converged on DFT's forces, with a negative curvature along its mode. DFT relaxations from its two sides gave the structures before and after it. Those could stop at 0.05 eV/Å, so either may be a shelf and no true minimum.", "top_above_the_reactants_eV": {"rev-vdW-DF2": 0.47, "r²SCAN+rVV10": 0.52, "optB88-vdW": 0.42, "RPBE": 0.47, "range": "0.10 eV, 21% of their mean size (0.10 eV without RPBE)"}, "reaction_energy_eV": {"rev-vdW-DF2": -1.57, "r²SCAN+rVV10": -1.73, "optB88-vdW": -1.64, "RPBE": -1.43, "range": "0.30 eV, 19% of their mean size (0.16 eV without RPBE)", "signs": "agree"}, "rates": {"about": "By transition-state theory, at kT/h over the highest in free energy of the top and the two sides, with no tunnelling, diffusion or count of equivalent paths. Where two fragments meet, a constant is per site, and is to be multiplied by both coverages. The adsorbate's atoms vibrate harmonically on a rigid slab, with imaginary modes and those under 50 cm⁻¹ raised to that, which understates the entropy of what is loosely bound.", "°C": [200, 300, 400], "forward": {"rev-vdW-DF2_zero_point_change_to_the_top_eV": -0.07, "rev-vdW-DF2_prefactor_over_the_top_at_300_°C_per_s": "9.9e+12", "log10_rate_constant_per_s": {"rev-vdW-DF2": [8.6, 9.5, 10.1], "r²SCAN+rVV10": [8.2, 9.1, 9.7], "optB88-vdW": [9.2, 9.9, 10.5], "RPBE": [8.7, 9.5, 10.1], "range": [1.0, 0.8, 0.8], "range_without_RPBE": [1.0, 0.8, 0.8]}}, "backward": {"rev-vdW-DF2_zero_point_change_to_the_top_eV": -0.04, "rev-vdW-DF2_prefactor_over_the_top_at_300_°C_per_s": "1.0e+13", "log10_rate_constant_per_s": {"rev-vdW-DF2": [-8.4, -4.6, -1.9], "r²SCAN+rVV10": [-10.6, -6.4, -3.5], "optB88-vdW": [-8.6, -4.8, -2.1], "RPBE": [-6.9, -3.4, -0.9], "range": [3.7, 3.0, 2.6], "range_without_RPBE": [2.2, 1.8, 1.6]}}}, "in_rev-vdW-DF2": {"apart": {"CNH2*": "C to 2 Si and 2 Ti; N to 1 Si", "C*": "C to 2 Si and 2 Ti", "NH2*": "N to 1 Si and 1 Ti"}, "along_the_path": {"before": {"eV_against_the_top_on_the_structures_mesh": -0.47, "parting_C1–N2_Å": 1.5, "bonded": "C to 2 Si and 2 Ti; N to 1 Si"}, "top": {"eV_against_the_top_on_the_structures_mesh": 0.0, "parting_C1–N2_Å": 1.99, "bonded": "C to 2 Si and 2 Ti; N to 1 Si"}, "after": {"eV_against_the_top_on_the_structures_mesh": -0.83, "parting_C1–N2_Å": 3.0, "bonded": "C to 2 Si and 2 Ti; N to 1 Si"}}, "at_the_top": {"bonds_to_the_slab_Å": {"C1–Si(s)": [1.8, 1.91], "C1–Ti(s)": [2.18, 2.18], "N2–Si(s)": [1.83]}, "own_bonds_Å": {"N2–H3": 1.02, "N2–H4": 1.02}, "bader_charge_e": -2.3, "bader_charges_e": {"C1": -1.86, "N2": -1.23, "H3": 0.39, "H4": 0.39}, "work_function_eV": {"clean": 4.95, "with_it": 4.43}, "d_band_centre_of_the_bonded_atoms_when_clean_eV": 1.01, "largest_move_of_a_slab_atom_Å": 0.2, "wavenumbers_cm-1": "358i 136 289 381 482 577 580 700 806 1478 3369 3497", "structure_Å": "C1 0.00 0.00 0.03; N2 -0.64 -0.74 1.77; H3 0.14 -1.14 2.29; H4 -1.15 -0.02 2.29; Ti(s) 1.15 -1.33 -1.26; Ti(s) -1.48 0.95 -1.26; Si(s) 1.18 1.35 -0.18; Si(s) -1.24 -1.43 0.18"}}, "run_times": ["a search for a fragment's poses with the learned potential PET-MAD (94 atoms): 243 s on 16 vCPUs (Intel Xeon).", "a search for a step's saddles with the learned potential PET-MAD (94 atoms): 1,032 s on 16 vCPUs (Intel Xeon).", "rev-vdW-DF2 search for a saddle and its ends in our DFT code, with the learned potential PET-MAD choosing the steps (94 atoms): 889 s on 16 vCPUs (Intel Xeon).", "rev-vdW-DF2 relaxation of a slab in our DFT code (90 atoms): 52 s on 16 vCPUs (Intel Xeon).", "rev-vdW-DF2 single point on a slab in our DFT code, with a search for lower electronic states, 3 runs (90 to 94 atoms): 31 to 784 s each on 16 vCPUs (AMD EPYC, Intel Xeon).", "r²SCAN+rVV10 single point on a slab in our DFT code, with a search for lower electronic states, 2 runs (90 to 94 atoms): 119 to 177 s each on 16 vCPUs (AMD EPYC).", "optB88-vdW single point on a slab in our DFT code, with a search for lower electronic states, 2 runs (90 to 94 atoms): 33 to 181 s each on 16 vCPUs (AMD EPYC, Intel Xeon).", "RPBE single point on a slab in our DFT code, with a search for lower electronic states, 2 runs (90 to 94 atoms): 37 to 44 s each on 16 vCPUs (AMD EPYC).", "searches for saddles and their ends with a learned potential, and not DFT (94 atoms): 20 s on one shared H100.", "rev-vdW-DF2 force constants of an adsorbate by finite differences in our DFT code (94 atoms): 677 s on 16 vCPUs (Intel Xeon)."]}